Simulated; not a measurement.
{"reaction": "Ca(EtCp)2 → Ca(EtCp) + EtCp", "what": "Loss of EtCp from bis(ethylcyclopentadienyl)calcium as a radical, in the gas", "ligands": {"EtCp": "ethylcyclopentadienyl"}, "about": "Each species is calculated as one uncharged molecule in vacuum, in its lowest form found, whatever its form in a real solid, liquid or vapour. Molecules are chosen to fill series, and some have never been made.", "series": ["Loss of EtCp from M(EtCp)2 as a radical, in the gas", "Loss of X from CaX2 as a radical, in the gas"], "method": {"program": "The DFT code, in Gaussian basis sets, with all electrons and scalar relativity (X2C).", "structures": "Shapes, conformers and spins were searched with the learned potential OrbMol-v2. The lowest few of each spin were then relaxed in PBE0-D3(BJ), which also gave the harmonic vibrations. That used x2c-TZVPPall on C and H, and the energies' basis on other atoms.", "energies": "Single points on those structures, each with a search for lower electronic states, in x2c-TZVPPall (quadruple zeta from K on) with added diffuse functions, and with no counterpoise correction. Open shells are unrestricted, and so is a singlet where that lowers it. Each species has the spin that is lowest in ωB97M-V, which is the main method. ωB97M(2) is a double hybrid.", "CCSD(T)": "On restricted Hartree–Fock orbitals, in x2c-TZVPPall, plus MP2's change on going to x2c-QZVPPall with added diffuse functions. Hf to Hg instead have cc-pwCVTZ-PP and cc-pwCVQZ-PP, with core potentials. The valence is correlated, with any shells just under it, and the rest is frozen. It isn't extrapolated to a complete basis.", "thermal_terms": "An ideal gas at 1 bar, of rigid rotors with PBE0-D3(BJ)'s unscaled harmonic vibrations. The entropy of modes under about 100 cm⁻¹ is damped by Grimme's formula. Only one conformer counts, so entropies and free energies of floppy molecules are rough. All the methods share these terms, and the spin–orbit shift.", "charges_and_bond_orders": "Intrinsic charges and spin populations come from the DFT code's own form of intrinsic atomic orbitals, and bond orders are Wiberg–Mayer indices in similar orbitals.", "spin_orbit_coupling": "Only degenerate radicals' first-order lowering is counted, from their PBE0 orbitals, or for a free atom from the DFT code's built-in PBE atom."}, "check_against_measurements": "This reaction counts as unchecked, as the check had too few cases like it. On 36 measured main-group bond enthalpies (nearly all to H, halogens or alkyls, and none of them to Ga or In), ωB97M-V is off by a mean of 10 kJ/mol (3.1%), and passes the marks that were set beforehand.", "check_of_the_search": "Of 139 random reactions that were searched again, with 2.5 times the effort and other random starts, 0 of 263 species and 2 of 32 saddles came out over 4 kJ/mol lower. The largest fall in a barrier was 41 kJ/mol (13%). The reaction enthalpies moved by a mean of 0.1 kJ/mol (0.04%). That leaves out 1 whose repeat hadn't ended.", "products_less_reactants": {"enthalpy_at_298_K_kJ_per_mol": {"ωB97M-V": 393.7, "PBE0-D3(BJ)": 373.8, "r²SCAN-D4": 372.2, "ωB97M(2)": 380.1, "CCSD(T)": 390.4}, "agreement": "The 5 values agree on its sign. They span 22 kJ/mol, or 5% of ωB97M-V's.", "its_parts_kJ_per_mol": {"ωB97M-V electronic energy": 402.3, "spin–orbit shift": 0.0, "PBE0-D3(BJ) zero-point energy": -8.1, "heating to 298 K": -0.4}, "PBE0-D3(BJ)_entropy_at_298_K_J_per_mol_K": 192, "ωB97M-V_Gibbs_energy_at_1_bar_kJ_per_mol": {"298 K": 336, "500 K": 294, "700 K": 251}, "D3(BJ)_dispersion's_part_of_PBE0's_value_kJ_per_mol": 20.6}, "the_broken_bond_in_PBE0-D3(BJ)": {"ligand": "EtCp", "binds": "by 5 of its 5 possible donor atoms", "distances_Å": {"Ca–C": [2.603, 2.61, 2.612, 2.615, 2.618]}, "sum_of_those_bonds'_orders": 0.37, "ligand's_intrinsic_charge_e": -0.94, "ligand's_Bader_charge_e": -0.75, "electronic_energy_to_part_the_unrelaxed_fragments_kJ_per_mol": 407, "their_relaxation_afterwards_kJ_per_mol": {"the rest": -4, "the ligand": -21}}, "ceilings_on_the_rate": {"method": "A rough ceiling, as no path was searched: the equilibrium constant, times the rate at which the two products would rejoin if every collision of hard spheres 5 Å across did so, and at most kT/h. A barrier to rejoining, a change of spin or the need to line up makes the real rate lower, perhaps by powers of ten. It's the forward rate alone, in the high-pressure limit, so a small molecule at a reactor's pressure can be far slower, and a surface far faster. The rates aren't checked against measurements, and an error of 10 kJ/mol changes one 8-fold at 300 °C. The methods share their entropies, whose error can be tenfold too, and isn't in the spread.", "200 °C": {"log10_of_the_rate_per_s": {"ωB97M-V": -23.4, "PBE0-D3(BJ)": -21.2, "r²SCAN-D4": -21.0, "ωB97M(2)": -21.9, "CCSD(T)": -23.0}, "spread_across_methods_in_powers_of_ten": 2.4, "in_ωB97M-V": {"set_by": "the products' parting", "ΔH_kJ_per_mol": 392, "log10_of_the_prefactor_of_exp(−ΔH/RT)_per_s": 19.9}}, "300 °C": {"log10_of_the_rate_per_s": {"ωB97M-V": -15.7, "PBE0-D3(BJ)": -13.9, "r²SCAN-D4": -13.7, "ωB97M(2)": -14.5, "CCSD(T)": -15.4}, "spread_across_methods_in_powers_of_ten": 2.0, "in_ωB97M-V": {"set_by": "the products' parting", "ΔH_kJ_per_mol": 391, "log10_of_the_prefactor_of_exp(−ΔH/RT)_per_s": 19.9}}, "400 °C": {"log10_of_the_rate_per_s": {"ωB97M-V": -10.3, "PBE0-D3(BJ)": -8.8, "r²SCAN-D4": -8.6, "ωB97M(2)": -9.3, "CCSD(T)": -10.1}, "spread_across_methods_in_powers_of_ten": 1.7, "in_ωB97M-V": {"set_by": "the products' parting", "ΔH_kJ_per_mol": 390, "log10_of_the_prefactor_of_exp(−ΔH/RT)_per_s": 19.9}}}, "species": [{"species": "Ca(EtCp)2", "name": "bis(ethylcyclopentadienyl)calcium", "formula": "C14H18Ca", "spin": "singlet", "starts_relaxed": {"by the learned potential": 48, "by DFT, until clearly higher": 3}, "in_PBE0-D3(BJ)": {"bonds_to_the_centre": [{"ligand": "EtCp", "count": 2, "binds": "by 5 of its 5 possible donor atoms", "distances_Å": {"Ca–C": [2.603, 2.61, 2.612, 2.615, 2.618]}, "sum_of_those_bonds'_orders": 0.37, "ligand's_intrinsic_charge_e": -0.94}], "angles_degrees": {"EtCp–Ca–EtCp": [168]}, "centre's_charge_e": {"intrinsic": 1.88, "Bader": 1.5}, "dipole_moment_D": 1.73, "highest_filled_level_eV": -6.01, "orbital_gap_eV": 5.56, "zero_point_energy_kJ_per_mol": 731.5, "entropy_at_298_K_J_per_mol_K": 529, "strongest_harmonic_infrared_bands_[cm⁻¹,km/mol]": [[432, 67], [771, 262], [840, 70], [3052, 71], [3106, 172]], "atoms_Å": "Ca 0.000 0.000 0.000; C -1.894 -0.720 1.634; C -1.523 -1.898 0.950; C -2.332 -2.617 -0.085; C -2.061 -2.116 -1.502; C -0.209 -2.221 1.354; C 0.223 -1.253 2.288; C -0.820 -0.324 2.461; H -2.855 -0.227 1.561; H -3.396 -2.501 0.137; H -2.121 -3.688 -0.038; H -2.655 -2.646 -2.250; H -2.303 -1.052 -1.601; H -1.009 -2.255 -1.776; H 0.353 -3.088 1.032; H 1.169 -1.253 2.813; H -0.815 0.520 3.137; C 1.618 1.937 -0.647; C 1.753 0.978 -1.675; C 2.939 0.096 -1.917; C 2.839 -1.243 -1.190; C 0.528 0.941 -2.376; C -0.353 1.877 -1.789; C 0.322 2.493 -0.719; H 2.394 2.221 0.052; H 3.049 -0.087 -2.989; H 3.848 0.610 -1.597; H 1.957 -1.805 -1.516; H 2.775 -1.103 -0.105; H 3.707 -1.881 -1.375; H 0.318 0.328 -3.242; H -1.351 2.112 -2.131; H -0.068 3.281 -0.090"}}, {"species": "Ca(EtCp)", "name": "(ethylcyclopentadienyl)calcium", "formula": "C7H9Ca", "spin": "doublet", "⟨S²⟩_in_ωB97M-V": 0.75, "starts_relaxed": {"by the learned potential": 32, "by DFT, until clearly higher": 3}, "in_PBE0-D3(BJ)": {"bonds_to_the_centre": [{"ligand": "EtCp", "count": 1, "binds": "by 5 of its 5 possible donor atoms", "distances_Å": {"Ca–C": [2.592, 2.592, 2.593, 2.593, 2.608]}, "sum_of_those_bonds'_orders": 0.41, "ligand's_intrinsic_charge_e": -0.97}], "centre's_charge_e": {"intrinsic": 0.97, "Bader": 0.77}, "centre's_intrinsic_spin_population": 0.97, "dipole_moment_D": 0.29, "highest_filled_level_eV": -3.72, "orbital_gap_eV": 2.22, "zero_point_energy_kJ_per_mol": 366.6, "entropy_at_298_K_J_per_mol_K": 376, "strongest_harmonic_infrared_bands_[cm⁻¹,km/mol]": [[315, 33], [784, 140], [847, 40], [3047, 40], [3125, 52]], "atoms_Å": "Ca 0.000 0.000 0.000; C -0.673 2.005 -1.500; C -1.890 1.497 -0.995; C -3.015 0.923 -1.799; C -3.995 1.993 -2.271; C -1.891 1.729 0.399; C -0.690 2.384 0.746; C 0.065 2.555 -0.430; H -0.377 2.001 -2.541; H -3.555 0.179 -1.205; H -2.617 0.392 -2.669; H -3.488 2.734 -2.892; H -4.431 2.520 -1.420; H -4.808 1.556 -2.855; H -2.695 1.473 1.076; H -0.408 2.713 1.737; H 1.030 3.035 -0.503"}}, {"species": "EtCp", "name": "ethylcyclopentadienyl radical", "formula": "C7H9", "smiles": "CCC1=CC=C[CH]1", "spin": "doublet", "⟨S²⟩_in_ωB97M-V": 0.765}], "run_times": ["search over shapes, conformers and spins, with the learned potential OrbMol-v2, 3 runs (16 to 33 atoms): 31 to 440 s each on 4 vCPUs (AMD EPYC).", "PBE0-D3(BJ) relaxations and vibrations, in the DFT code (33 atoms): 491 s on 16 vCPUs (AMD EPYC).", "single points in four functionals, with PBE0's charges and bond orders, in the DFT code (33 atoms): 218 s on 16 vCPUs (AMD EPYC).", "PBE0-D3(BJ) relaxations and vibrations, in the DFT code, 2 runs (16 to 17 atoms): 40 to 440 s each on 8 vCPUs (AMD EPYC).", "single points in four functionals, with PBE0's charges and bond orders, in the DFT code, 2 runs (16 to 17 atoms): 56 to 399 s each on 8 vCPUs (AMD EPYC).", "CCSD(T) in a triple-zeta basis, and MP2 in a quadruple-zeta one, in the DFT code (33 atoms): 59 s on one H200.", "CCSD(T) in a triple-zeta basis, and MP2 in a quadruple-zeta one, in the DFT code, in which at least one calculation stopped for want of memory (17 atoms): 262 s on 16 vCPUs (AMD EPYC).", "CCSD(T) in a triple-zeta basis, and MP2 in a quadruple-zeta one, in the DFT code (17 atoms): 785 s on 32 vCPUs (AMD EPYC).", "CCSD(T) in a triple-zeta basis, and MP2 in a quadruple-zeta one, in the DFT code (16 atoms): 399 s on 16 vCPUs (AMD EPYC).", "PBE0-D3(BJ) single points of the two unrelaxed fragments, in the DFT code (17 atoms): 21 s on 8 vCPUs (AMD EPYC)."]}